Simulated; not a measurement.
{"property": "core-level binding energies and their shifts (XPS)", "surface": "amorphous SiO₂ with 4.1 OH per nm²", "species": "What this step leaves on the surface.", "step": "First ligand exchange, on amorphous SiO₂ with 4.1 OH per nm²: SiH(NMe₂)₃ binds at O–H and loses NMe₂ as HNMe₂", "equation": "O–H* + SiH(NMe₂)₃ → O–SiH(NMe₂)₂* + HNMe₂", "notation": "A star marks what is bound to the surface. NMe₂ is dimethylamido.", "molecules": ["SiH(NMe₂)₃, tris(dimethylamino)silane (3DMAS)", "HNMe₂, dimethylamine"], "structure_from": "r²SCAN+rVV10 in our DFT code relaxed it, after a search with a learned potential. In that functional the step's energy is -1.40 eV, where a negative one is downhill. That doesn't show that the step occurs, and the product may have lower forms.", "series": ["Core levels after a step on several surfaces: SiH(NMe₂)₃ binds at X–H and loses NMe₂ as HNMe₂, changing the surface", "Core levels after a step on amorphous SiO₂ with 4.1 OH per nm²: SiHL₃ binds at O–H and loses L as HL, changing the ligand L", "Core levels after a step on amorphous SiO₂ with 4.1 OH per nm²: a precursor of Si binds at O–H and loses NMe₂ as HNMe₂, changing the rest of the precursor", "Core levels after a step on amorphous SiO₂ with 4.1 OH per nm²: SiH(NMe₂)₃ binds at O–H and loses L as HL, changing which ligand L reacts", "Core levels after a step on amorphous SiO₂ with 4.1 OH per nm²: SiH(NMe₂)₃ loses one NMe₂ after another, the first as it arrives from the gas, changing the number of ligands already lost"], "slab": "The slab was cut from a glass that the learned potential PET-MAD-S 1.6 quenched from the melt, and that r²SCAN+rVV10 relaxed to zero stress. Its lower part is held, and the cut bonds there are capped with H or OH. That potential chose which silanols to condense, and annealed the top, and r²SCAN+rVV10 then chose among several forms. Here its cell has 60 O, 30 Si, 24 H, 4 C and 2 N in all, on 1.45 nm², which makes 0.69 of the added species per nm². This is one patch of 1.5 nm² of one glass, whose sites differ from each other and from other patches'. It has strained small rings, and hollows about 5 Å deep. The clean face is metastable, as a rearranged form of a slab of 101 atoms lies about 1.6 eV lower in r²SCAN+rVV10.", "definition": "A binding energy is the energy that takes one electron out of that atom's core shell, with the other electrons relaxed and the nuclei held, as in the main line of an X-ray photoelectron spectrum (XPS). It counts from the clean face's vacuum level, with the substrate's own lines held where they are on the clean face, as spectra are aligned in practice. A measured spectrum counts from the sample's Fermi level, and so lies several eV lower, so it's the distances between the lines here, the substrate's included, that compare with one. A shift is this line less the other, so that a positive one is a higher binding energy. Its initial-state part is the change in the depth of the shell's Kohn–Sham level without a hole, and its final-state part is the rest, which is negative where the hole is better screened. Satellites, multiplets and vibrations are left out.", "method": "Plane-wave PAW DFT in VASP 6.6.1, in r²SCAN, HSE06 and PBEsol, all on that one structure, with a cutoff of 450 eV, real-space projectors, Gaussian smearing of 0.05 eV, the Γ point, and the Coulomb kernel cut off across the vacuum. The PAW files are O, Si_GW, H, C and N_GW. Each energy is the difference of two self-consistent total energies, with and without the hole (ΔSCF). The hole is spherical and has no spin, and the rest of the core is frozen. The runs have no spin. The electron leaves the slab. Our own classical correction turns the thin slab, with a hole in every cell, into a thick solid with one hole. It treats the hole as a charge in a layered dielectric (after Komsa and Pasquarello, Phys. Rev. Lett. 110, 095505, 2013), whose permittivity is the slab's own answer to a field in r²SCAN. With a hole the bands' fillings are held, with few or no empty bands, so VASP's warnings of too few bands and of their order are expected. The energy is minimised until a step gains under 3 meV, or for at most 16 steps (twice, if those still gain over 30), in PBEsol from the ground state's orbitals, and then in each other functional from the last one's. That aims at the state which grows out of the ground state, though where the hole pulls an empty level down, electrons can drift into it. Charges are Bader's, from critic2, and count the hole's own. They're only a rough guide to a shift, since a hole makes its atom's basin swell, and the border between two atoms of one element moves easily. So a species' gain of Bader electrons overstates what the hole draws from the slab, most of all where its atom is bonded to the surface. A bond here is a distance within about 0.4 Å of the sum of two covalent radii. For H that is 0.3 Å, so a line's fragment may be named without an H that bridges to the surface.", "scale": "The calculation gives only differences, so each functional is made to match one measured line of each element, which no shift depends on: Si 2p3/2 at 107.1 eV in SiH4 gas (our estimate from the 107.3 eV that Ozaki et al., 2016 give for Si 2p, which we take for the doublet's centre); N 1s at 405.52 eV in NH3 gas (as given by Jana and Herbert, 2023); C 1s at 290.84 eV in CH4 gas (as given by Wang and Chong, 2025); O 1s at 539.9 eV in H2O gas (as given by Ozaki et al., 2016).", "known_errors": "Our lab check was on OH, water and small molecules on oxides, half of them on TiO₂. r²SCAN missed 14 measured shifts between two lines of one element in one sample by 0.30 eV on average, or 11% of their mean size (HSE06 by 0.31 eV and PBEsol by 0.29 eV), and by 1.1 at most, and had the right sign in 14 of the 14 of 0.2 eV or more. It missed 4 distances between lines of unlike elements by 0.34 eV on average, or 0.16% (HSE06 by 0.26 eV and PBEsol by 0.53 eV), and by 0.5 at most. That met our own marks. It had no case like this one, with such a species on this sort of substrate, so these values' errors may be larger. On the molecules by which we chose the PAW files, r²SCAN's shifts differed on average from those of all-electron PySCF, whose whole core relaxes, by 0.18 eV for Si (7%; 6 molecules; 0.11 eV in the final-state part alone), 0.04 eV for N (1%; 8 molecules; 0.02 eV in the final-state part alone), 0.05 eV for C (1%; 10 molecules; 0.03 eV in the final-state part alone) and 0.03 eV for O (2%; 8 molecules; 0.05 eV in the final-state part alone). In tests on a few insulators and semiconductors, a line moved by 0.03 eV on average and 0.16 at most with the holes twice as far apart, at the same coverage (21 holes, in PBEsol); by 0.03 eV on average and 0.10 at most with a thicker slab (9 holes, in PBEsol); by 0.01 eV on average and 0.08 at most with a finer k-mesh (15 holes, in PBEsol); by 0.03 eV on average and 0.13 at most with a cutoff of 600 eV and exact projectors (9 holes, in r²SCAN). Between our thin slabs of one compound, the distance of the substrate's own lines from each other varies by up to about 0.4 eV (0.7 in SrTiO₃). No shift of a surface species from a free molecule was checked against measurements, and such a one also has the error of the face's vacuum level. The lines are for this coverage, and include the field of the species in the other cells. In three PBEsol tests outside metals, a quarter of the coverage moved a line by 0.14 to 0.37 eV, or 14 to 27% of the species' change to the vacuum level. A line also depends on its structure: bonds 0.02 Å shorter moved one molecule's Hf 4f by 0.22 eV.", "substrate": {"about": "Its own lines are of a hole on one atom near the clean slab's middle, which is only 5 Å under its outermost atoms, moved by their initial-state shifts to the mean of that element's atoms there.", "binding_energy_eV": {"Si 2p3/2": {"r²SCAN": 108.86, "HSE06": 108.91, "PBEsol": 108.59}, "O 1s": {"r²SCAN": 538.2, "HSE06": 538.17, "PBEsol": 538.16}}, "standard_deviation_of_those_atoms'_levels_in_r²SCAN_eV": {"Si": 0.18, "O": 0.16}, "electronic_permittivity_in_the_slab's_middle_in_r²SCAN": 2.3, "change_of_the_vacuum_level_from_the_clean_face's_in_r²SCAN_eV": -0.39}, "lines": [{"line": "Si 2p3/2", "atom": "Si1", "which_is": "Si in C4H13N2Si, bonded to H and 2 N, and to O of the surface", "atoms_like_it_with_itself": 1, "bond_lengths_ang": {"H": [1.48], "N": [1.69, 1.76], "surface O": [1.64]}, "height_over_the_clean_face's_outermost_heavy_atom_ang": -0.2, "binding_energy_eV": {"r²SCAN": 107.25, "HSE06": 107.3, "PBEsol": 107.11}, "shifts": [{"from": "the substrate's own line", "eV": {"r²SCAN": -1.61, "HSE06": -1.61, "PBEsol": -1.47}, "initial-state_part_in_r²SCAN_eV": -1.37, "final-state_part_in_r²SCAN_eV": -0.24}, {"from": "free SiH(NMe2)3's Si bonded to H and 3 N", "eV": {"r²SCAN": 1.09, "HSE06": 1.09, "PBEsol": 1.03}, "initial-state_part_in_r²SCAN_eV": 1.59, "final-state_part_in_r²SCAN_eV": -0.5}], "in_r²SCAN": {"bader_charge_without_and_with_the_hole_e": [3.0, 2.83], "species'_gain_of_bader_electrons_with_the_hole": 0.22, "correction_for_the_hole's_images_already_included_eV": 2.37}}, {"line": "N 1s", "atom": "N2", "which_is": "N in C4H13N2Si, bonded to 2 C and Si", "atoms_like_it_with_itself": 1, "bond_lengths_ang": {"C": [1.45, 1.45], "Si": [1.69]}, "height_over_the_clean_face's_outermost_heavy_atom_ang": 0.7, "binding_energy_eV": {"r²SCAN": 404.12, "HSE06": 404.15, "PBEsol": 404.23}, "shifts": [{"from": "free SiH(NMe2)3's N bonded to 2 C and Si", "eV": {"r²SCAN": 0.37, "HSE06": 0.37, "PBEsol": 0.32}, "initial-state_part_in_r²SCAN_eV": 0.93, "final-state_part_in_r²SCAN_eV": -0.56}], "in_r²SCAN": {"bader_charge_without_and_with_the_hole_e": [-1.58, -1.34], "species'_gain_of_bader_electrons_with_the_hole": 0.09, "correction_for_the_hole's_images_already_included_eV": 2.44}}, {"line": "N 1s", "atom": "N3", "which_is": "N in C4H13N2Si, bonded to 2 C and Si", "atoms_like_it_with_itself": 1, "bond_lengths_ang": {"C": [1.47, 1.47], "Si": [1.76]}, "hydrogen_bonds": ["accepted from O, 1.63 Å from the H"], "height_over_the_clean_face's_outermost_heavy_atom_ang": 0.6, "binding_energy_eV": {"r²SCAN": 404.62, "HSE06": 404.68, "PBEsol": 404.73}, "shifts": [{"from": "free SiH(NMe2)3's N bonded to 2 C and Si", "eV": {"r²SCAN": 0.87, "HSE06": 0.89, "PBEsol": 0.82}, "initial-state_part_in_r²SCAN_eV": 1.52, "final-state_part_in_r²SCAN_eV": -0.65}], "in_r²SCAN": {"bader_charge_without_and_with_the_hole_e": [-1.49, -1.32], "species'_gain_of_bader_electrons_with_the_hole": 0.13, "correction_for_the_hole's_images_already_included_eV": 2.44}}, {"line": "C 1s", "atom": "C4", "which_is": "C in C4H13N2Si, bonded to 3 H and N", "atoms_like_it_with_itself": 4, "bond_lengths_ang": {"H": [1.09, 1.1, 1.1], "N": [1.45]}, "height_over_the_clean_face's_outermost_heavy_atom_ang": 1.6, "binding_energy_eV": {"r²SCAN": 291.3, "HSE06": 291.31, "PBEsol": 291.23}, "shifts": [{"from": "free SiH(NMe2)3's C bonded to 3 H and N", "eV": {"r²SCAN": 0.17, "HSE06": 0.17, "PBEsol": 0.12}, "initial-state_part_in_r²SCAN_eV": 0.65, "final-state_part_in_r²SCAN_eV": -0.48}], "in_r²SCAN": {"bader_charge_without_and_with_the_hole_e": [0.37, -0.76], "species'_gain_of_bader_electrons_with_the_hole": 0.06, "range_of_the_like_atoms'_initial-state_shifts_from_this_one_eV": [-0.05, 0.38], "correction_for_the_hole's_images_already_included_eV": 2.5}}, {"line": "O 1s", "atom": "O5", "which_is": "surface O bonded to Si, and to Si of the species", "atoms_like_it_with_itself": 1, "bond_lengths_ang": {"Si": [1.61], "species Si": [1.64]}, "height_over_the_clean_face's_outermost_heavy_atom_ang": -0.4, "binding_energy_eV": {"r²SCAN": 538.03, "HSE06": 537.99, "PBEsol": 538.02}, "shifts": [{"from": "the substrate's own line", "eV": {"r²SCAN": -0.18, "HSE06": -0.18, "PBEsol": -0.14}, "initial-state_part_in_r²SCAN_eV": -0.17, "final-state_part_in_r²SCAN_eV": -0.01}], "in_r²SCAN": {"bader_charge_without_and_with_the_hole_e": [-1.62, -0.9], "correction_for_the_hole's_images_already_included_eV": 2.31}}], "agreement_of_the_functionals": {"shifts_whose_sign_they_agree_on": 6, "shifts_whose_sign_they_disagree_on": 0, "their_mean_span": "0.07 eV, or 10% of the shifts' mean size"}, "clean_face's_top_atoms'_binding_energies_in_r²SCAN_eV": ["O bonded to H and Si, 0.0 Å deep: 537.80", "O bonded to H and Si, 0.4 Å deep: 538.92", "Si bonded to 4 O, 1.7 Å deep: 108.88", "O bonded to 2 Si, 2.8 Å deep: 538.15"], "structure": {"about": "In Å, with z along the outward normal. The atoms with lines are numbered, and the rest of the species and the slab's nearest atoms follow.", "cell_ang": [[12.048, 0.0, 0.0], [-0.184, 12.041, 0.0], [0.0, 0.0, 23.0]], "atoms": ["Si1 0.00 0.00 0.00", "N2 0.90 -1.13 0.88", "N3 -0.29 1.56 0.77", "C4 0.33 -2.14 1.76", "O5 -1.47 -0.66 -0.26", "H 0.73 0.35 -1.23", "C 2.35 -1.00 1.01", "H 2.64 -0.62 1.99", "H 2.74 -0.33 0.24", "H 2.83 -1.98 0.86", "H -0.74 -2.21 1.61", "H 0.52 -1.91 2.82", "H 0.78 -3.12 1.54", "C -1.13 1.49 1.98", "C 0.96 2.29 1.05", "H -2.06 0.97 1.75", "H -1.37 2.51 2.31", "H -0.62 0.98 2.80", "H 1.53 1.84 1.87", "H 1.59 2.30 0.15", "H 0.73 3.32 1.32", "Si -2.42 -0.93 -1.54", "H -1.07 2.75 -0.01", "O -7.96 -3.05 -1.09", "O -2.03 0.18 -2.63", "O -1.66 3.57 -0.21", "O -10.77 0.23 -3.82", "O -3.96 -0.71 -1.16", "O -2.16 -2.46 -2.10", "O -10.25 -4.24 -1.13", "O -6.49 -0.94 -1.07", "Si -10.71 -1.41 -3.88", "O -9.77 -2.11 -2.75", "H -3.43 3.27 -0.13", "Si -9.17 -3.46 -2.06", "O -11.01 2.88 -3.37", "Si -11.42 1.63 -4.36", "O -12.20 -1.94 -3.62", "O -0.50 6.00 -0.58"]}, "run_times": ["the ground state of a slab in VASP, in PBEsol and then r²SCAN and then HSE06, with its answer to a field (120 atoms): 1,890 s on 16 vCPUs (AMD EPYC).", "a core hole of a slab in VASP, in PBEsol and then r²SCAN and then HSE06, 5 runs (120 atoms): 449 to 659 s each on 16 vCPUs (AMD EPYC, Intel Xeon)."]}